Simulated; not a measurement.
{"formula": "Cu2PdSnS4", "space_group": "I-42m", "property": "band gap", "method": {"name": "HSE06, without phonons or spin–orbit coupling", "program": "dft", "known_error": "In our tests HSE06 left no gap in two magnets that are measured to have one of about 1 eV or more."}, "notes": ["The calculation keeps the crystal's symmetry, so it could miss a gap that needs orbitals or charges to order, or atoms to pair.", "Spin–orbit coupling, which is left out, can open a gap in a partly filled 4d or 5d shell."], "caution": "Some of these results are doubtful; see the notes after them.", "values": {"band_gap_eV": 0.0, "sizes_of_the_largest_moments_within_atomic_spheres_μB": {"Pd": 0.74, "S": 0.14, "Cu": 0.13}}, "structure": {"cell": {"a": 5.408, "c": 10.856}, "sites": [["Cu", "4d", 0, 0.5, 0.25], ["Pd", "2a", 0, 0, 0], ["Sn", "2b", 0, 0, 0.5], ["S", "8i", 0.2433, 0.2433, 0.1365]], "relaxed_in": "r²SCAN", "starting_structure": "a calculated one from the Alexandria database"}, "ground_state": {"method": "r²SCAN", "program": "dft", "energy_above_hull_meV_per_atom": 120, "band_gap_eV": 0.0, "band_gap_with_spin_orbit_eV": 0.0, "magnetic_order": "ferromagnetic", "kind_of_order_is_decided_in_this_method": false}, "notes_on_the_results": {"notes": ["It isn't counted as a half-metal in HSE06: the majority spin has a gap of 1.00 eV, but the Fermi level lies at or beyond its lower edge.", "HSE06's run for the gap ends with other moments than the ground state's: the net moment per formula unit goes from 0.42 to 1.91 μB and the moment on one Pd goes from 0.15 to 0.74 μB.", "The remaining notes are on the crystal's structure and ground state.", "DFT often gives a metal weak moments that the real one lacks, so this one's may not be real."]}, "run_times": {"this_property": ["HSE06 single point with band energies (8 atoms, 5×5×5 k-mesh, bands at 7 k-points, spin-polarised): 2.5 min on 16 vCPUs (Intel Xeon).", "PBEsol+U single point (8 atoms, 16 k-points, spin-polarised): 7 s on 4 vCPUs (Intel Xeon).", "HSE06 single point (8 atoms, 5×5×5 k-mesh, spin-polarised): 56 s on 16 vCPUs (AMD EPYC).", "Together these used 55 vCPU-minutes."]}}